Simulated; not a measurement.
{"formula": "AgCrTiS4", "space_group": "P1", "property": "Bader charges", "method": {"name": "r²SCAN, with Bader's analysis of the density", "program": "our DFT code", "known_error": "In our tests on over 100 crystals, our DFT code's and VASP's mean charges of an element differed by 0.01 e in the median, and by about 0.3 e at most, in perchlorates, where our DFT code's match a calculation with all the electrons."}, "notes": ["Sites are numbered by element in the order of the structure's list, and are given only where an element's atoms differ by 0.05 e or more.", "A Bader charge is not an oxidation state: in a salt it's usually smaller, and in an alloy it also counts how the atoms share the space.", "Our own script averages the atoms' charges, and gives any maximum of the density on a bond between two like atoms of a non-metal or metalloid to those atoms.", "The remaining notes are on the crystal's structure and ground state.", "r²SCAN can choose the wrong magnetic order, or give one to a crystal that really has none."], "caution": "The crystal's structure or ground state is in some doubt; see the notes after the results.", "values": {"mean_charges_e": {"Ag": 0.51, "Cr": 1.4, "Ti": 1.87, "S": -0.94}, "charges_of_unlike_sites_e": {"Ag1": 0.58, "Ag2": 0.49, "Ag3": 0.48, "Ag4": 0.49, "S1": -0.9, "S2": -0.91, "S3": -0.97, "S4": -0.93, "S5": -0.93, "S6": -0.94, "S7": -0.93, "S8": -0.95, "S9": -0.95, "S10": -0.95, "S11": -0.95, "S12": -0.92, "S13": -0.97, "S14": -0.94, "S15": -0.97, "S16": -0.98}, "mean_basin_volumes_Å3": {"Ag": 21.8, "Cr": 9.5, "Ti": 8.8, "S": 24.7}}, "structure": {"cell": {"a": 5.989, "b": 6.926, "c": 13.814, "alpha": 75.56, "beta": 89.68, "gamma": 89.92}, "sites": [["Ag", "1a", 0, 0, 0], ["Ag", "1a", 0.0165, 0.2492, 0.5216], ["Ag", "1a", 0.0259, 0.7312, 0.5247], ["Ag", "1a", 0.6638, 0.4871, 0.0281], ["Cr", "1a", 0.0127, 0.1263, 0.7561], ["Cr", "1a", 0.1612, 0.1255, 0.249], ["Cr", "1a", 0.1608, 0.6321, 0.2486], ["Cr", "1a", 0.5055, 0.3796, 0.7546], ["Ti", "1a", 0.0336, 0.6173, 0.7576], ["Ti", "1a", 0.5099, 0.9018, 0.7567], ["Ti", "1a", 0.6252, 0.8756, 0.2508], ["Ti", "1a", 0.6253, 0.3754, 0.2506], ["S", "1a", -0.0105, 0.3324, 0.3427], ["S", "1a", -0.0126, 0.8303, 0.3461], ["S", "1a", 0.1766, 0.8267, 0.8607], ["S", "1a", 0.1796, 0.3231, 0.8606], ["S", "1a", 0.3129, 0.4306, 0.1437], ["S", "1a", 0.321, 0.9321, 0.1416], ["S", "1a", 0.3429, 0.1852, 0.651], ["S", "1a", 0.3529, 0.6822, 0.6516], ["S", "1a", 0.4838, 0.0756, 0.3559], ["S", "1a", 0.4838, 0.5747, 0.3557], ["S", "1a", 0.6757, 0.5824, 0.8502], ["S", "1a", 0.6771, 0.0837, 0.8594], ["S", "1a", 0.8276, 0.1716, 0.1495], ["S", "1a", 0.8404, 0.4264, 0.6551], ["S", "1a", 0.8273, 0.6851, 0.1488], ["S", "1a", 0.8448, 0.9321, 0.6527]], "relaxed_in": "r²SCAN", "starting_structure": "a calculated one from the Alexandria database"}, "ground_state": {"method": "r²SCAN", "program": "our DFT code", "energy_above_hull_meV_per_atom": 15, "magnetic_order": "antiferromagnetic"}, "notes_on_the_results": {"notes": ["The remaining notes are on the crystal's structure and ground state.", "Another structure of this formula, one from the Materials Project in space group I2_12_12_1, lies 11 meV per atom below the crystal.", "Without a U, the gap in r²SCAN of a compound with moments on an open d shell can be several times too narrow."]}, "run_times": {"this_property": ["Our DFT code, r²SCAN single point with Bader charges (56 atoms, 48 k-points, spin-polarised): 20 min on 16 vCPUs (Intel Xeon)."]}}